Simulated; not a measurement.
{"formula": "CdSn2F6", "space_group": "P-1", "property": "orbital make-up of the electronic states", "method": {"name": "r²SCAN+rVV10, with Löwdin's projections of the states", "program": "our DFT code", "known_error": "In our tests on 61 crystals, our DFT code and VASP agreed within 0.05 eV on a centre and 1 point on a share nine times in ten, but another choice of orbitals often changes a share by 10 to 60% of itself, and typically moves a centre by 0.1 eV, or by 0.3 for an early metal's d and 0.7 for a metal's p."}, "notes": ["Our DFT code projects the states on free atoms' orbitals, made orthogonal by Löwdin's method, and our own script averages over energy, so counts and shares are approximate.", "A shell's centre is the mean energy of the middle 80% of its filled states, over all its element's atoms, and its marks are the means around their 10% and 90% points. Its count includes its share of the bonds, so a formally empty shell has one too.", "What a shell has below the lowest energy that is counted, as in the 2s bands of N, O and F, is left out, so its count can be short.", "In our tests against measurement (in arXiv:1505.05245 and arXiv:2007.11150), r²SCAN put the d states of Zn and Cd 1.6 to 3.2 eV too high.", "Energies are from the valence-band top, and states are counted down to −12 eV, or −17 for Cd 4d and Sn 5s. A shell may have gaps between its marks, so its centre is a mean and needn't be a level. Weight in a distant band can pull a mark far out, and the centre too.", "The shares of the highest filled and the lowest empty state are means over any states that are degenerate with them. Those within 0.3 eV can differ, since a flatter band nearby can outweigh that state.", "These states are calculated without spin–orbit coupling, which would split Sn 5p.", "The remaining notes are on the crystal's structure and ground state.", "The gap of a halide in r²SCAN+rVV10 is typically 25 to 35% too narrow, by our tests."], "caution": "Some of these results are doubtful; see the notes after them.", "values": {"filled_shells": {"Cd 4d": {"electrons_per_atom": 10.0, "centre_eV": -6.82, "lower_mark_eV": -7.5, "upper_mark_eV": -4.3}, "Sn 5s": {"electrons_per_atom": 1.6, "centre_eV": -3.38, "lower_mark_eV": -7.7, "upper_mark_eV": -0.3}, "Sn 5p": {"electrons_per_atom": 0.9, "centre_eV": -3.4, "lower_mark_eV": -6.0, "upper_mark_eV": -0.6}, "F 2p": {"electrons_per_atom": 5.7, "centre_eV": -4.15, "lower_mark_eV": -6.6, "upper_mark_eV": -2.8}}, "shares_within_0.3_eV_of_the_valence_band_top_percent": {"Sn 5s": 56, "F 2p": 28, "Sn 5p": 14, "the rest": 2}, "shares_within_0.3_eV_of_the_conduction_band_bottom_percent": {"Sn 5p": 40, "F 2p": 9, "Sn 5s": 3, "the rest": 48}, "shares_of_the_highest_filled_state_percent": {"Sn 5s": 60, "F 2p": 29, "Sn 5p": 9, "Cd 4d": 1, "the rest": 2}, "shares_of_the_lowest_empty_state_percent": {"Sn 5p": 41, "F 2p": 8, "Sn 5s": 3, "the rest": 48}}, "structure": {"cell": {"a": 4.33, "b": 7.083, "c": 9.572, "alpha": 99.58, "beta": 101.15, "gamma": 92.99}, "sites": [["Cd", "2i", 0.1063, 0.2455, 0.4515], ["Sn", "2i", 0.1286, 0.7088, 0.2207], ["Sn", "2i", 0.4882, 0.2367, 0.1356], ["F", "2i", 0.0224, 0.8213, 0.8071], ["F", "2i", 0.1139, 0.538, 0.3856], ["F", "2i", 0.1494, 0.9247, 0.3974], ["F", "2i", 0.3937, 0.2893, 0.6835], ["F", "2i", 0.4161, 0.9432, 0.1137], ["F", "2i", 0.4372, 0.7624, 0.6399]], "relaxed_in": "r²SCAN+rVV10", "starting_structure": "a guess, made by putting other elements into another crystal's structure, and relaxing or resizing it with learned potentials"}, "ground_state": {"method": "r²SCAN+rVV10", "program": "our DFT code", "energy_above_hull_meV_per_atom": 3, "magnetic_order": "none"}, "notes_on_the_results": {"notes": ["The rest of the states lies in shells that aren't named, such as most elements' outer s, or in no orbital, as between the atoms. At the conduction-band bottom it is so large that the named shells are a poor description. Most metals' empty p shells aren't projected on, so their neighbours' counts and shares take in part of that weight."]}, "run_times": {"this_property": ["Our DFT code, r²SCAN+rVV10 single point with density of states (18 atoms, 72 k-points, 624-point k-mesh for the density of states): 83 s on 16 vCPUs (Intel Xeon)."]}}